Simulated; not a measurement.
{"material": "amorphous SiO₂/largely crystalline HfO₂ with an oxide layer of 75% Ti and 25% Ho", "family": "dipole layers between amorphous silica and largely crystalline hafnia", "design": {"dopant": "Ho", "codopant": "Ti", "share": 75}, "added_cations_1e14_per_cm2": {"Ho": 1.81, "Ti": 5.44}, "method": "Learned potentials made this structure. NEP89 quenched the two films, and PET-MAD relaxed them, and then, with every mass set to 25 u, melted the middle of the stack at 5000 K, held it at 3200 K for 4.5 ps, cooled it to 1400 K in 9 ps and then to 100 K, and relaxed it. r²SCAN in our DFT code at 500 eV (PAW, Γ point, dipole correction) then relaxed it for up to 12 steps, towards 0.12 eV/Å. Atoms tagged 0 stayed where the potentials put them, and those tagged 2 moved as one body. The undoped stacks' and crystalline oxides' values were calculated beforehand in our DFT code, with the same PAW files. A threshold shift is the vacuum step of a blank, which is the same stack with a layer of HfO₂, less this stack's. The learned potential is poor for open 4f shells, so it melted Y in place of Ho, and only the DFT relaxation tells the two apart. There Ho is trivalent, with its 4f electrons held in the core, so their levels are left out of the gap.", "check_against_measurements": "This method missed its check: for six elements, differences between mean shifts were 0.32 V off, where 0.25 was allowed and predicting no change gives 0.44. That supports a large change's direction, and not its size. The other quantities are unchecked. No measured shift was compared for Ho. Measured with Ti alone, in other stacks: about +0.25 V for 1 nm of its oxide (Maeng et al., Applied Physics Letters 96, 082905, 2010).", "limits": "There is no silicon channel, gate metal or fixed charge, and the layer was put at the interface by hand. The potentials have no explicit long-range electrostatics. PET-MAD's energies favour large dipoles more than r²SCAN's do, so it probably exaggerates differences between layers. The slab's free faces can set its gap. The melt's height is fixed by an assumed volume for each oxide, which the added thickness mostly repeats.", "note": "This is one small glass. Its step scatters from glass to glass by 0.6 to 1.2 V, depending on the layer, so only the mean of many is a prediction. A state's shares are as our DFT code divides it among the atoms, and another division would give other shares.", "caution": "Some of these results are doubtful; see the notes after them.", "zero_of_the_shifts": "The blank only adds HfO₂ to HfO₂, which should shift nothing, yet its vacuum step lies 0.26 ± 0.05 V from that of the stack with no layer, for an unknown cause. So the zero of these shifts is unsure by about that much, and those from the blank were mostly more negative than the measured ones. This layer's mean shift is negative from the blank and positive from the stack with no layer, so the calculation doesn't show which way it moves a threshold.", "threshold_shift_of_all_cells_V": {"mean": -0.212, "standard_error": 0.063, "cells": 127, "mean_from_the_stack_with_no_layer": 0.057}, "r2SCAN": {"vacuum_step_hafnia_less_silica_eV": -2.478, "slab_gap_eV": 3.17, "highest_filled_state_shares": {"Si": 0.03, "O": 0.97, "Hf": 0.0, "Ti": 0.0, "Ho": 0.0}, "lowest_empty_state_shares": {"Si": 0.01, "O": 0.18, "Hf": 0.0, "Ti": 0.81, "Ho": 0.0}, "threshold_shift_V": 0.077, "largest_force_left_eV_per_angstrom": 0.214, "dopants": {"Ho": {"effective_coordination_number": 5.18, "oxygen_bond_angstrom": 2.248, "share_of_its_oxygens_on_Si": 0.27, "share_of_its_oxygens_on_Hf": 0.64}, "Ti": {"effective_coordination_number": 4.17, "oxygen_bond_angstrom": 1.86, "share_of_its_oxygens_on_Si": 0.37, "share_of_its_oxygens_on_Hf": 0.32}}, "Si_O_Si_bridges": 42, "oxygens_on_one_Si": 12, "O_O_bonds": 0}, "structure_from_the_learned_potentials": {"cell_angstrom": [10.5, 10.5, 29.0], "elements": "Si O O O O O Si Si Si O O Si O O O O Si O Si O O Si Si O O O Si O O Si O O Si Si O Si O Si O O Si Si Si O O O O O Si O O O O O O O O O Si O O O Si O Si O Si O O O Si O Hf Hf Hf O O O O O O O O O O O O Hf Hf Hf O O Hf Hf Hf O Hf Hf O Hf Hf O O O O O Hf O O O Hf Hf O Hf O O O Hf O Hf O O O O O O O O Hf O O O O O O Hf Hf Hf O Hf O O O O O O O Ti O Ti O Ti Ho O O O O O Ti O O O O Ho Ti Ti O", "tags": "11100010111010010101100000010100011110001100100101010010101101101001010122221122211221111112112221212121112211112111221221111222221221212221112211111111111111111111111", "positions_angstrom": [[9.314, 4.96, 11.372], [8.895, 5.29, 9.854], [4.084, 0.416, 9.4], [1.648, 9.165, 5.596], [3.771, 7.743, 5.218], [7.476, 1.032, 5.859], [4.049, 3.239, 12.538], [8.667, 5.42, 8.272], [5.126, 5.87, 12.903], [9.926, 1.018, 12.816], [4.12, 2.449, 11.135], [5.131, 8.196, 6.005], [7.862, 0.961, 14.086], [7.151, 5.95, 8.152], [3.136, 3.356, 7.161], [5.186, 6.701, 11.525], [9.757, 3.975, 6.25], [6.47, 6.323, 13.657], [4.71, 3.02, 7.133], [2.688, 4.108, 12.249], [2.006, 4.084, 9.494], [0.182, 9.459, 6.212], [2.316, 7.725, 5.914], [6.136, 0.165, 7.881], [9.752, 8.157, 5.875], [8.655, 4.036, 7.438], [6.038, 0.501, 6.322], [1.589, 10.262, 12.271], [9.465, 2.635, 5.444], [1.615, 3.769, 11.07], [4.958, 1.707, 6.195], [1.26, 6.576, 5.495], [10.224, 6.617, 6.06], [2.273, 8.918, 12.866], [8.551, 6.764, 15.235], [4.852, 1.794, 9.923], [10.261, 3.363, 14.028], [5.891, 5.716, 7.163], [1.317, 1.88, 8.463], [0.708, 3.971, 6.967], [5.607, 10.257, 9.353], [6.943, 6.827, 15.078], [0.189, 0.71, 8.622], [9.818, 6.382, 7.631], [3.687, 8.81, 12.065], [0.458, 9.828, 7.788], [9.933, 0.17, 5.496], [6.234, 0.974, 10.301], [9.016, 1.282, 6.212], [4.211, 2.254, 13.776], [6.062, 6.858, 5.989], [10.457, 0.343, 10.183], [9.345, 1.273, 7.833], [4.539, 5.926, 8.055], [3.433, 7.601, 9.843], [2.402, 7.455, 7.524], [9.124, 6.2, 12.406], [9.585, 5.311, 5.322], [0.545, 0.814, 11.643], [0.402, 4.748, 11.384], [4.741, 8.423, 7.576], [1.978, 4.208, 15.468], [7.052, 9.239, 16.486], [5.104, 2.772, 8.678], [4.522, 8.032, 10.953], [5.697, 9.625, 5.499], [1.774, 3.389, 8.032], [1.223, 2.229, 11.302], [5.662, 4.224, 6.564], [3.786, 6.116, 13.77], [3.788, 7.325, 8.331], [5.693, 8.857, 10.152], [4.41, 4.662, 23.342], [7.91, 9.914, 23.36], [6.16, 1.997, 22.245], [7.91, 0.882, 21.968], [2.591, 7.526, 20.074], [2.56, 2.339, 20.157], [6.162, 8.62, 23.729], [4.411, 3.408, 21.757], [7.914, 8.663, 21.775], [5.276, 4.302, 12.572], [0.54, 0.116, 18.742], [6.158, 5.809, 23.775], [6.157, 0.563, 23.781], [4.312, 2.003, 18.353], [6.226, 2.359, 20.099], [2.739, 6.298, 18.328], [4.392, 8.886, 19.733], [6.022, 6.292, 18.346], [6.226, 7.582, 20.114], [4.41, 0.881, 21.96], [7.547, 4.102, 16.41], [0.886, 3.932, 19.679], [4.41, 9.916, 23.357], [0.91, 0.882, 21.961], [0.91, 4.663, 23.348], [8.065, 4.032, 19.774], [4.412, 8.661, 21.774], [6.329, 1.4, 18.304], [7.908, 4.661, 23.346], [6.355, 8.315, 15.359], [2.66, 0.566, 23.778], [2.784, 10.404, 16.885], [2.795, 10.08, 19.71], [1.203, 8.039, 17.77], [2.662, 7.251, 22.254], [9.656, 3.37, 23.721], [9.713, 2.398, 20.016], [0.511, 9.792, 15.373], [4.385, 3.65, 19.652], [0.994, 8.87, 19.596], [9.663, 8.622, 23.731], [7.721, 9.026, 19.656], [9.725, 4.987, 20.134], [8.168, 0.252, 18.71], [7.911, 6.137, 21.962], [9.659, 2.0, 22.249], [4.449, 7.665, 18.198], [9.662, 7.253, 22.256], [2.662, 5.81, 23.775], [8.046, 2.809, 18.087], [9.579, 8.158, 19.8], [7.948, 5.472, 18.132], [9.961, 1.676, 16.111], [2.661, 3.37, 23.713], [0.905, 3.409, 21.764], [9.661, 0.565, 23.782], [2.66, 1.999, 22.244], [7.91, 3.41, 21.76], [5.873, 10.16, 19.484], [9.66, 5.81, 23.776], [0.912, 6.134, 21.961], [9.601, 4.411, 16.41], [0.91, 8.66, 21.774], [9.71, 1.46, 18.118], [0.91, 9.916, 23.356], [6.161, 7.252, 22.254], [6.159, 3.368, 23.714], [2.462, 1.15, 18.443], [4.397, 5.054, 18.085], [2.714, 4.845, 19.906], [4.411, 6.135, 21.957], [2.66, 8.622, 23.728], [0.952, 5.396, 18.156], [2.886, 6.787, 16.308], [7.264, 8.219, 17.799], [10.019, 7.257, 13.579], [6.142, 4.882, 19.85], [2.333, 5.899, 14.894], [0.58, 6.671, 15.077], [8.77, 2.596, 13.358], [5.926, 1.622, 14.864], [2.783, 8.95, 14.413], [6.326, 5.799, 16.23], [6.089, 2.744, 16.684], [8.535, 9.698, 16.086], [6.124, 0.063, 16.656], [1.967, 9.046, 16.044], [9.213, 8.878, 13.532], [1.161, 7.714, 12.754], [1.03, 2.634, 17.974], [7.509, 3.414, 14.541], [9.886, 6.542, 17.122], [0.353, 3.315, 15.724], [9.39, 10.343, 14.554], [8.547, 3.596, 11.858]]}, "structure_after_r2SCAN": {"cell_angstrom": [10.5, 10.5, 29.0], "elements": "Si O O O O O Si Si Si O O Si O O O O Si O Si O O Si Si O O O Si O O Si O O Si Si O Si O Si O O Si Si Si O O O O O Si O O O O O O O O O Si O O O Si O Si O Si O O O Si O Hf Hf Hf O O O O O O O O O O O O Hf Hf Hf O O Hf Hf Hf O Hf Hf O Hf Hf O O O O O Hf O O O Hf Hf O Hf O O O Hf O Hf O O O O O O O O Hf O O O O O O Hf Hf Hf O Hf O O O O O O O Ti O Ti O Ti Ho O O O O O Ti O O O O Ho Ti Ti O", "tags": "11100010111010010101100000010100011110001100100101010010101101101001010122221122211221111112112221212121112211112111221221111222221221212221112211111111111111111111111", "positions_angstrom": [[9.506, 5.228, 11.361], [8.982, 5.376, 9.85], [4.292, 0.587, 9.757], [1.648, 9.165, 5.596], [3.771, 7.743, 5.218], [7.476, 1.032, 5.859], [4.294, 3.527, 12.6], [8.667, 5.42, 8.272], [5.126, 6.276, 13.027], [10.156, 1.429, 12.854], [4.958, 2.892, 11.273], [5.131, 8.196, 6.005], [8.1, 1.53, 14.185], [7.151, 5.95, 8.152], [3.136, 3.356, 7.161], [5.128, 6.74, 11.486], [9.757, 3.975, 6.25], [6.383, 7.091, 13.626], [4.71, 3.02, 7.133], [2.975, 4.301, 12.046], [2.062, 4.186, 9.416], [0.182, 9.459, 6.212], [2.316, 7.725, 5.914], [6.136, 0.165, 7.881], [9.752, 8.157, 5.875], [8.655, 4.036, 7.438], [6.038, 0.501, 6.322], [1.639, 10.393, 12.153], [9.465, 2.635, 5.444], [1.781, 3.951, 11.007], [4.958, 1.707, 6.195], [1.26, 6.576, 5.495], [10.224, 6.617, 6.06], [2.491, 9.257, 12.916], [8.421, 7.22, 15.24], [5.2, 1.953, 10.04], [10.544, 4.007, 14.074], [5.891, 5.716, 7.163], [1.317, 1.88, 8.463], [0.708, 3.971, 6.967], [5.754, 10.359, 9.418], [6.857, 7.6, 15.052], [0.189, 0.71, 8.622], [9.818, 6.382, 7.631], [3.841, 8.987, 12.063], [0.458, 9.828, 7.788], [9.933, 0.17, 5.496], [6.584, 1.062, 10.205], [9.016, 1.282, 6.212], [4.299, 2.454, 13.769], [6.062, 6.858, 5.989], [10.466, 0.505, 10.222], [9.345, 1.273, 7.833], [4.539, 5.926, 8.055], [3.466, 7.724, 9.832], [2.402, 7.455, 7.524], [9.358, 6.537, 12.326], [9.585, 5.311, 5.322], [0.659, 1.048, 11.611], [0.588, 4.946, 11.365], [4.741, 8.423, 7.576], [2.074, 5.108, 15.57], [7.204, 10.066, 16.43], [5.104, 2.772, 8.678], [4.579, 8.141, 10.919], [5.697, 9.625, 5.499], [1.774, 3.389, 8.032], [1.463, 2.392, 11.251], [5.662, 4.224, 6.564], [3.788, 6.648, 13.828], [3.788, 7.325, 8.331], [5.796, 8.92, 10.149], [4.409, 5.819, 23.319], [7.91, 11.072, 23.337], [6.159, 3.155, 22.222], [7.909, 2.04, 21.945], [2.606, 8.588, 20.062], [2.579, 3.403, 20.115], [6.161, 9.777, 23.706], [4.41, 4.566, 21.734], [7.913, 9.821, 21.752], [5.357, 4.676, 13.12], [0.571, 1.156, 18.786], [6.157, 6.967, 23.752], [6.156, 1.721, 23.758], [4.34, 3.009, 18.324], [6.245, 3.412, 20.044], [2.724, 7.326, 18.316], [4.41, 9.907, 19.688], [6.006, 7.275, 18.292], [6.2, 8.639, 20.102], [4.409, 2.039, 21.937], [7.611, 5.04, 16.316], [0.904, 4.976, 19.64], [4.409, 11.074, 23.334], [0.909, 2.04, 21.938], [0.909, 5.821, 23.324], [8.062, 5.058, 19.709], [4.412, 9.819, 21.751], [6.348, 2.402, 18.236], [7.908, 5.819, 23.323], [6.46, 9.15, 15.309], [2.659, 1.723, 23.755], [2.848, 11.298, 16.913], [2.827, 11.12, 19.699], [1.206, 9.017, 17.784], [2.661, 8.409, 22.231], [9.656, 4.527, 23.698], [9.719, 3.47, 20.014], [0.681, 10.485, 15.282], [4.379, 4.682, 19.61], [1.0, 9.899, 19.568], [9.662, 9.78, 23.708], [7.728, 10.03, 19.624], [9.719, 6.037, 20.025], [8.216, 1.226, 18.695], [7.91, 7.295, 21.939], [9.658, 3.158, 22.226], [4.436, 8.67, 18.151], [9.661, 8.41, 22.232], [2.661, 6.968, 23.752], [8.037, 3.784, 18.045], [9.589, 9.181, 19.862], [7.933, 6.434, 18.046], [10.075, 2.502, 16.194], [2.66, 4.528, 23.69], [0.905, 4.567, 21.74], [9.66, 1.723, 23.759], [2.659, 3.156, 22.221], [7.909, 4.568, 21.737], [5.879, 11.178, 19.386], [9.659, 6.968, 23.752], [0.911, 7.292, 21.938], [9.674, 5.21, 16.486], [0.91, 9.818, 21.75], [9.725, 2.467, 18.155], [0.909, 11.074, 23.333], [6.16, 8.41, 22.231], [6.158, 4.525, 23.691], [2.505, 2.14, 18.407], [4.357, 6.055, 18.062], [2.712, 5.914, 19.905], [4.411, 7.292, 21.934], [2.659, 9.78, 23.704], [0.978, 6.38, 18.111], [2.787, 7.814, 16.254], [7.255, 9.134, 17.81], [10.096, 7.643, 13.584], [6.141, 5.93, 19.814], [2.293, 6.752, 14.882], [0.415, 7.246, 15.2], [9.081, 3.108, 13.523], [6.172, 2.448, 14.809], [2.996, 9.688, 14.4], [6.179, 6.655, 16.218], [6.123, 3.67, 16.571], [8.764, 10.182, 16.074], [6.411, 0.978, 16.578], [2.173, 9.867, 16.041], [9.378, 9.276, 13.47], [1.488, 7.927, 13.105], [1.08, 3.636, 17.953], [7.804, 4.052, 14.591], [9.857, 7.42, 17.122], [0.469, 4.146, 15.84], [9.562, 10.792, 14.46], [8.729, 3.919, 11.961]]}, "notes_on_the_results": {"known_limit": "Where our DFT code holds a lanthanide's 4f shell in the core, it uses pslibrary's PAW files with an added f projector. That projector was set by agreement with VASP, so a repeat in VASP isn't wholly independent. "}, "run_times": ["melt and quench of 2 cells with the learned potential PET-MAD, 64 runs (167 atoms): 1,998 to 6,622 s each on 4 vCPUs (AMD EPYC, Intel Xeon).", "r²SCAN relaxation in our DFT code, 128 runs (167 atoms): 124 to 1,223 s each on 16 vCPUs (AMD EPYC, Intel Xeon).", "HSE06 single point in our DFT code, 4 runs (167 atoms): 518 to 1,206 s each on 16 vCPUs (AMD EPYC, Intel Xeon)."]}